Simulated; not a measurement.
{"formula": "AgRhO2", "space_group": "R-3m", "property": "core-level binding energy in X-ray photoemission", "of": {"line": "O 1s"}, "method": {"name": "HSE06 without the valence electrons' spin–orbit coupling, with a core electron taken out of one atom in a supercell of 64 atoms, and the valence electrons relaxed (ΔSCF)", "program": "dft", "known_error": "In our tests without moments, this calculation in HSE06 missed 25 measured lines of B to Ti by 0.45 eV on average, mostly on the low side."}, "notes": ["The hole leaves the supercell charged. The DFT code adds 0.21 eV for its periodic images, with the electrons' permittivity of 10.2 to 10.5 that it gives in r²SCAN.", "Counted from the valence band's top, an energy tells as much of that top as of the atom's charge, and a spectrum that is counted from the Fermi level would lie higher.", "The energies are the calculation's own, with no measured line to set their scale. In the supercell, the DFT code's search for a lower state of the electrons was off. Satellites, vibrations and surfaces are left out.", "The remaining notes are on the crystal's structure and ground state.", "r²SCAN puts Cu's and Ag's filled d levels too high, so such a compound's gap is typically 0.8 to 1.5 eV too narrow, and can close."], "structure": {"cell": {"a": 3.075, "c": 18.684}, "sites": [["Ag", "3a", 0, 0, 0], ["Rh", "3b", 0, 0, 0.5], ["O", "6c", 0, 0, 0.1126]], "relaxed_in": "r²SCAN", "starting_structure": "a calculated one from the Materials Project"}, "values": {"binding_energy_from_the_valence_band_top_eV": 528.28, "counted_from": "the valence band's top"}, "ground_state": {"method": "r²SCAN", "program": "dft", "energy_above_hull_meV_per_atom": 0, "magnetic_order": "none"}, "notes_on_the_results": {"notes": ["The same calculation in plain r²SCAN gives 529.76 eV. Part of that difference is the core's own, and alike in all of the element's crystals."]}, "run_times": {"this_property": ["HSE06 single point (4 atoms, 432 k-points): 10 s on 16 vCPUs (AMD EPYC).", "r²SCAN DFPT permittivity and Born charges with their ground state (4 atoms, 722 k-points, further k-points of its own for the field's response): 32 s on 4 vCPUs (AMD EPYC).", "pydefect, image-charge correction: 2 s on 4 vCPUs (AMD EPYC).", "HSE06 ΔSCF core-level binding energy from a ground state and a spin-polarised core-hole run (64 atoms, 3×3×3 k-mesh): 38 min on 32 vCPUs (AMD EPYC).", "r²SCAN single point (4 atoms, 432 k-points): 5 s on 4 vCPUs (AMD EPYC).", "r²SCAN ΔSCF core-level binding energy from a ground state and a spin-polarised core-hole run (64 atoms, 3×3×3 k-mesh): 2.8 min on 16 vCPUs (AMD EPYC).", "Together these used 21 vCPU-hours."]}}